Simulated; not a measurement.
{"material": "Ta₂Si on β-Ga₂O₃(001)", "family": "contacts to zinc oxide and gallium oxide", "design": {"semiconductor": "beta-Ga2O3", "face": "(001)", "contact": "Ta2Si"}, "name": "Ta₂Si on β-Ga₂O₃(001)", "semiconductor": "beta-Ga2O3", "semiconductor_face": "(001)", "contact": "Ta2Si", "contact_structure": "CuAl₂ type", "contact_space_group": "I4/mcm", "spin": "none, so any magnetic order is left out", "terminating_element": null, "segregated_element": null, "method": "Periodic cells of alternating semiconductor and contact, each with two interfaces and its own orientation of the contact, which takes the strain. The learned potential PET-MAD chose each cell's endings and arrangement. The DFT code then relaxed all but the semiconductor's middle in r²SCAN (PAW, 480 eV). A barrier joins r²SCAN's Fermi level to the bulk's HSE06 band edges through the electrostatic potential in that middle. It and the interface energy are means of the cell's two interfaces. The interface energy is against the bulk semiconductor and the strained contact, whose strain energy is the learned potential's, at the chemical potentials given, which are in the middle of any range that is left free, and against the pure element for any added atoms. That with no reservoir has each cell at the potentials that favour it least, of those that the two crystals allow. A relaxation has settled once its forces are under 0.12 eV/Å and the next step promises under 0.03 eV, or once they are under 0.35 eV/Å and two steps have gained under 0.03 eV.", "check_against_measurements": {"summary": "This method failed its comparison with measurements on such contacts. Against published electron barriers of 28 contacts on ZnO and β-Ga₂O₃, it was 0.57 eV off (root mean square), and 0.28 eV too low on average. The difference between two contacts was 0.75 eV off, which is worse than the 0.25 eV of predicting none, as it makes barriers vary with the metal far more than measured ones do. Compounds and interface energies are unchecked. That comparison came before the search was made to favour stoichiometric faces, and a rerun of most of its cases was still worse than predicting none. The calculated gaps of ZnO and β-Ga₂O₃ are only 2.50 and 4.19 eV, against a measured 3.35 (as quoted in Allen's thesis, University of Canterbury, 2008) and 4.88 (as quoted by Mock et al., Physical Review B 96, 245205, 2017), so hole barriers are probably too low. So these values are this method's, and aren't known to be a real contact's.", "properties": {}}, "notes": ["every interface is clean and at 0 K; the search lets the outer 3 to 4 Å of each crystal mix, which for a reactive metal can take up most or all of the contact, as that may be only 11 Å thick", "the search is short and can miss the lowest arrangement, and the barriers have no image lowering or band bending", "the k-mesh is shifted to leave out the zone's centre, so states at a band's very edge aren't sampled; a negative barrier means that the Fermi level lies in the band, and its size is rough", "in choosing the cells, any more or less O than a stoichiometric face has was priced at whichever end of the semiconductor's range of chemical potentials favours it least"], "caution": "Some of these results are doubtful; see the notes after them.", "electron_barrier_eV": 0.11, "hole_barrier_eV": 4.08, "hse06_band_gap_eV": 4.19, "interface_energy_J_per_m2": 0.34, "interface_energy_with_no_reservoir_J_per_m2": 1.85, "values_are": "means over the cells", "cells_without_a_result": 0, "barrier_standard_error_eV": 0.19, "barrier_standard_error_is": "from the 0.27 eV by which such a contact's cells usually scatter", "chemical_potentials_against_the_elements_eV": {"Ga": -2.61, "O": -1.74, "Ta": -0.46, "Si": -0.92}, "cells": [{"contact_face": "(001)", "contact_strains_percent": [-0.6, -1.4], "area_angstrom2": 74.5, "formula": "Ga64O105Si20Ta48", "electron_barrier_eV": -0.07, "hole_barrier_eV": 4.25, "interface_energy_J_per_m2": -0.23, "k_mesh": [4, 2, 1], "largest_force_eV_per_angstrom": 0.101, "relaxation_settled": true, "thickest_mixed_layer_angstrom": 0.0, "contact_atoms": 68, "contact_atoms_over_3.6_angstrom_from_the_semiconductors": 44, "structure_from_the_learned_potential": {"lattice_angstrom": [[-6.077, 0.0, 0.0], [0.0, -12.256, 0.0], [-2.879, 5.759, 38.565]], "species": ["Ta", "Ta", "Ta", "Ta", "Ta", "Ta", "Ta", "Ta", "Si", "Si", "Si", "Si", "Ta", "Ta", "Ta", "Ta", "Ta", "Ta", "Ta", "Ta", "O", "O", "O", "O", "O", "O", "O", "O", "Ga", "Ga", "Ga", "Ga", "O", "O", "O", "O", "Ga", "Ga", "Ga", "Ga", "O", "O", "O", "O", "O", "O", "O", "O", "Ga", "Ga", "Ga", "Ga", "O", "O", "O", "O", "Ga", "Ga", "Ga", "Ga", "O", "O", "O", "O", "O", "O", "O", "O", "Ga", "Ga", "Ga", "Ga", "O", "O", "O", "O", "Ga", "Ga", "Ga", "Ga", "O", "O", "O", "O", "O", "O", "O", "O", "Ga", "Ga", "Ga", "Ga", "O", "O", "O", "O", "Ga", "Ga", "Ga", "Ga", "O", "O", "O", "O", "O", "O", "O", "O", "Ga", "Ga", "Ga", "Ga", "O", "O", "O", "O", "Ga", "Ga", "Ga", "Ga", "O", "O", "O", "O", "O", "O", "O", "O", "Ga", "Ga", "Ga", "Ga", "O", "O", "O", "O", "Ga", "Ga", "Ga", "Ga", "O", "O", "O", "O", "O", "O", "O", "O", "Ga", "Ga", "Ga", "Ga", "O", "O", "O", "O", "Ga", "Ga", "Ga", "Ga", "O", "O", "O", "O", "O", "O", "O", "O", "Ga", "Ga", "Ga", "O", "Ga", "O", "O", "O", "Ga", "Ga", "Ga", "Ga", "O", "O", "O", "O", "O", "O", "O", "O", "O", "Ta", "Ta", "Ta", "Ta", "Ta", "Ta", "Ta", "Ta", "Si", "Si", "Si", "Si", "Ta", "Ta", "Ta", "Ta", "Ta", "Ta", "Ta", "Ta", "Si", "Si", "Si", "Si", "Ta", "Ta", "Ta", "Ta", "Ta", "Ta", "Ta", "Ta", "Si", "Si", "Si", "Si", "Ta", "Ta", "Ta", "Ta", "Ta", "Ta", "Ta", "Ta", "Si", "Si", "Si", "Si"], "cartesian_positions_angstrom": [[-4.109, -11.314, -15.491], [-5.245, -2.155, -15.486], [-2.212, -3.213, -15.485], [-2.143, -9.324, -15.492], [-5.197, -8.283, -15.484], [-1.094, -0.157, -15.478], [-1.103, -6.285, -15.47], [-4.183, -5.189, -15.458], [-3.162, -7.186, -14.182], [-3.175, -1.056, -14.177], [-0.05, -10.434, -14.147], [-0.195, -4.312, -14.11], [-0.982, -8.232, -13.206], [-3.972, -9.374, -13.142], [-1.092, -2.122, -13.136], [-4.171, -3.193, -13.135], [-2.006, -11.424, -12.797], [-2.321, -5.219, -12.763], [-5.069, -0.111, -12.752], [-5.205, -6.271, -12.705], [-2.182, -9.218, -11.864], [-2.481, -3.048, -11.845], [-5.546, -2.177, -11.78], [-5.14, -8.283, -11.778], [-2.752, -5.838, -10.858], [-1.815, -11.988, -10.836], [-5.793, -5.887, -10.809], [-4.829, -12.062, -10.793], [-5.802, -2.773, -10.027], [-4.895, -8.882, -10.02], [-1.861, -9.04, -10.018], [-2.743, -2.887, -9.992], [-0.279, -9.936, -9.848], [-4.318, -3.79, -9.843], [-1.196, -3.804, -9.732], [-3.421, -9.923, -9.719], [-1.288, -5.717, -9.582], [-0.236, -11.821, -9.571], [-3.282, -11.832, -9.574], [-4.342, -5.674, -9.549], [-1.512, -7.566, -8.964], [-3.06, -1.426, -8.931], [-0.062, -1.393, -8.87], [-4.518, -7.51, -8.866], [-2.967, -5.51, -8.141], [-1.597, -11.638, -8.135], [-6.022, -5.541, -8.121], [-4.624, -11.674, -8.113], [-2.987, -7.373, -7.402], [-1.574, -1.24, -7.395], [-6.011, -7.368, -7.37], [-4.622, -1.242, -7.373], [-6.021, -9.294, -7.192], [-4.612, -3.171, -7.189], [-1.576, -3.161, -7.148], [-2.984, -9.288, -7.148], [-4.503, -10.3, -6.82], [-0.057, -4.17, -6.817], [-1.467, -10.292, -6.809], [-3.09, -4.167, -6.805], [-4.501, -7.031, -6.267], [-3.087, -0.92, -6.279], [-1.474, -7.049, -6.285], [-0.056, -0.909, -6.267], [-4.55, -10.763, -5.062], [-3.049, -4.644, -5.056], [-1.508, -10.768, -5.058], [-0.009, -4.638, -5.061], [-4.557, -7.505, -4.484], [-3.038, -1.377, -4.484], [-1.519, -7.505, -4.484], [0.0, -1.377, -4.484], [-4.557, -2.371, -4.196], [-3.038, -8.498, -4.196], [-1.519, -2.371, -4.196], [0.0, -8.498, -4.196], [-4.557, -4.28, -3.866], [-3.038, -10.408, -3.866], [-1.519, -4.28, -3.866], [0.0, -10.408, -3.866], [-4.557, -6.171, -3.178], [-3.038, -0.043, -3.178], [-1.519, -6.171, -3.178], [0.0, -0.043, -3.178], [-4.557, -10.242, -2.462], [-3.038, -4.115, -2.462], [-1.519, -10.242, -2.462], [0.0, -4.115, -2.462], [-4.557, -12.133, -1.775], [-3.038, -6.005, -1.775], [-1.519, -12.133, -1.775], [0.0, -6.005, -1.775], [-4.557, -1.787, -1.445], [-3.038, -7.915, -1.445], [-1.519, -1.787, -1.445], [0.0, -7.915, -1.445], [-4.557, -8.908, -1.156], [-3.038, -2.78, -1.156], [-1.519, -8.908, -1.156], [0.0, -2.78, -1.156], [-4.557, -5.652, -0.616], [-3.038, -11.78, -0.616], [-1.519, -5.652, -0.616], [0.0, -11.78, -0.616], [-4.557, -9.376, 0.616], [-3.038, -3.248, 0.616], [-1.519, -9.376, 0.616], [0.0, -3.248, 0.616], [-4.557, -6.119, 1.156], [-3.038, -12.247, 1.156], [-1.519, -6.119, 1.156], [0.0, -12.247, 1.156], [-4.557, -0.985, 1.445], [-3.038, -7.113, 1.445], [-1.519, -0.985, 1.445], [0.0, -7.113, 1.445], [-4.557, -2.894, 1.775], [-3.038, -9.022, 1.775], [-1.519, -2.894, 1.775], [0.0, -9.022, 1.775], [-4.557, -4.785, 2.462], [-3.038, -10.913, 2.462], [-1.519, -4.785, 2.462], [0.0, -10.913, 2.462], [-4.557, -8.857, 3.178], [-3.038, -2.729, 3.178], [-1.519, -8.857, 3.178], [0.0, -2.729, 3.178], [-4.557, -10.747, 3.866], [-3.038, -4.619, 3.866], [-1.519, -10.747, 3.866], [0.0, -4.619, 3.866], [-4.557, -0.401, 4.196], [-3.038, -6.529, 4.196], [-1.519, -0.401, 4.196], [0.0, -6.529, 4.196], [-4.557, -7.522, 4.484], [-3.038, -1.394, 4.484], [-1.519, -7.522, 4.484], [0.0, -1.394, 4.484], [-4.547, -4.248, 5.056], [-3.051, -10.395, 5.054], [-1.514, -4.238, 5.051], [-0.0, -10.394, 5.064], [-4.529, -8.013, 6.251], [-3.075, -1.832, 6.295], [-1.477, -8.004, 6.262], [-0.031, -1.857, 6.284], [-3.088, -10.888, 6.794], [-0.024, -10.847, 6.818], [-4.52, -4.716, 6.816], [-1.478, -4.694, 6.812], [-6.043, -5.711, 7.113], [-1.552, -11.852, 7.138], [-2.99, -5.698, 7.155], [-4.604, -11.846, 7.256], [-3.008, -7.611, 7.336], [-6.026, -7.617, 7.385], [-1.552, -1.52, 7.42], [-4.603, -1.542, 7.432], [-2.995, -9.506, 8.092], [-5.998, -9.497, 8.177], [-4.61, -3.401, 8.168], [-1.588, -3.372, 8.168], [-4.502, -7.434, 8.771], [-1.486, -7.493, 8.808], [-0.015, -1.368, 8.899], [-3.124, -1.339, 8.932], [-1.453, -9.422, 9.275], [-0.191, -3.262, 9.602], [-3.248, -3.257, 9.613], [-1.278, -11.26, 9.711], [-4.21, -9.109, 9.716], [-0.299, -5.202, 9.782], [-3.334, -5.18, 9.925], [-4.298, -11.029, 9.984], [-5.782, -12.152, 9.968], [-1.826, -6.173, 10.037], [-2.811, -12.173, 10.058], [-4.876, -6.217, 10.186], [-2.55, -9.074, 10.751], [-1.752, -3.004, 10.832], [-4.806, -3.025, 10.852], [-4.908, -7.975, 11.225], [-5.492, -0.308, 11.741], [-2.358, -0.519, 11.778], [-2.022, -6.724, 11.855], [-0.476, -10.048, 11.923], [-5.175, -5.472, 11.998], [-1.856, -8.741, 12.715], [-1.953, -2.564, 12.781], [-4.901, -3.535, 12.805], [-4.918, -9.395, 12.944], [-0.848, -11.719, 13.067], [-3.916, -6.688, 13.106], [-3.986, -0.547, 13.11], [-0.854, -5.533, 13.19], [-2.984, -10.626, 14.127], [-2.975, -4.507, 14.195], [-6.076, -1.649, 14.208], [-6.06, -7.64, 14.296], [-5.08, -11.702, 15.44], [-0.945, -9.717, 15.491], [-2.035, -0.499, 15.486], [-3.968, -2.486, 15.502], [-3.958, -8.616, 15.506], [-2.022, -6.618, 15.53], [-0.926, -3.619, 15.525], [-5.021, -5.573, 15.542], [-2.98, -4.558, 16.795], [-3.005, -10.701, 16.756], [-6.03, -1.505, 16.755], [-6.02, -7.647, 16.788], [-5.055, -3.587, 18.04], [-5.065, -9.732, 18.034], [-3.936, -6.661, 18.05], [-3.948, -0.531, 18.019], [-0.901, -5.551, 18.047], [-0.919, -11.677, 18.02], [-2.013, -2.48, 18.039], [-2.018, -8.623, 18.044], [-6.022, -7.643, 19.297], [-6.018, -1.502, 19.289], [-2.976, -4.568, 19.3], [-2.99, -10.706, 19.289], [-2.018, -6.663, 20.55], [-2.019, -0.528, 20.545], [-0.916, -9.731, 20.548], [-0.893, -3.593, 20.553], [-3.952, -8.618, 20.55], [-3.94, -2.479, 20.551], [-5.049, -5.557, 20.551], [-5.061, -11.68, 20.55], [-3.008, -10.708, 21.814], [-2.97, -4.582, 21.81], [-6.034, -7.64, 21.815], [-6.024, -1.494, 21.817]]}, "structure_relaxed_in_r2scan": {"lattice_angstrom": [[-6.077, 0.0, 0.0], [0.0, -12.256, 0.0], [-2.856, 5.759, 38.668]], "species": ["Ta", "Ta", "Ta", "Ta", "Ta", "Ta", "Ta", "Ta", "Si", "Si", "Si", "Si", "Ta", "Ta", "Ta", "Ta", "Ta", "Ta", "Ta", "Ta", "O", "O", "O", "O", "O", "O", "O", "O", "Ga", "Ga", "Ga", "Ga", "O", "O", "O", "O", "Ga", "Ga", "Ga", "Ga", "O", "O", "O", "O", "O", "O", "O", "O", "Ga", "Ga", "Ga", "Ga", "O", "O", "O", "O", "Ga", "Ga", "Ga", "Ga", "O", "O", "O", "O", "O", "O", "O", "O", "Ga", "Ga", "Ga", "Ga", "O", "O", "O", "O", "Ga", "Ga", "Ga", "Ga", "O", "O", "O", "O", "O", "O", "O", "O", "Ga", "Ga", "Ga", "Ga", "O", "O", "O", "O", "Ga", "Ga", "Ga", "Ga", "O", "O", "O", "O", "O", "O", "O", "O", "Ga", "Ga", "Ga", "Ga", "O", "O", "O", "O", "Ga", "Ga", "Ga", "Ga", "O", "O", "O", "O", "O", "O", "O", "O", "Ga", "Ga", "Ga", "Ga", "O", "O", "O", "O", "Ga", "Ga", "Ga", "Ga", "O", "O", "O", "O", "O", "O", "O", "O", "Ga", "Ga", "Ga", "Ga", "O", "O", "O", "O", "Ga", "Ga", "Ga", "Ga", "O", "O", "O", "O", "O", "O", "O", "O", "Ga", "Ga", "Ga", "O", "Ga", "O", "O", "O", "Ga", "Ga", "Ga", "Ga", "O", "O", "O", "O", "O", "O", "O", "O", "O", "Ta", "Ta", "Ta", "Ta", "Ta", "Ta", "Ta", "Ta", "Si", "Si", "Si", "Si", "Ta", "Ta", "Ta", "Ta", "Ta", "Ta", "Ta", "Ta", "Si", "Si", "Si", "Si", "Ta", "Ta", "Ta", "Ta", "Ta", "Ta", "Ta", "Ta", "Si", "Si", "Si", "Si", "Ta", "Ta", "Ta", "Ta", "Ta", "Ta", "Ta", "Ta", "Si", "Si", "Si", "Si"], "cartesian_positions_angstrom": [[-4.175, -11.306, -15.534], [-5.281, -2.161, -15.5], [-2.231, -3.214, -15.49], [-2.157, -9.33, -15.498], [-5.228, -8.293, -15.492], [-1.122, -0.121, -15.506], [-1.138, -6.248, -15.498], [-4.244, -5.184, -15.494], [-3.191, -7.185, -14.237], [-3.186, -1.051, -14.246], [-0.088, -10.441, -14.103], [-0.224, -4.297, -14.077], [-1.039, -8.211, -13.213], [-4.007, -9.323, -13.138], [-1.118, -2.075, -13.119], [-4.18, -3.112, -13.131], [-2.13, -11.377, -12.844], [-2.419, -5.209, -12.812], [-4.984, -0.124, -12.761], [-5.148, -6.266, -12.741], [-2.186, -9.225, -11.852], [-2.484, -3.033, -11.824], [-5.577, -2.145, -11.757], [-5.136, -8.257, -11.75], [-2.723, -5.837, -10.812], [-1.817, -11.981, -10.809], [-5.739, -5.883, -10.785], [-4.812, -12.096, -10.738], [-5.798, -2.766, -10.016], [-4.865, -8.882, -10.012], [-1.83, -9.033, -10.022], [-2.734, -2.882, -9.98], [-0.255, -9.929, -9.805], [-4.308, -3.769, -9.778], [-1.186, -3.794, -9.692], [-3.39, -9.905, -9.668], [-1.213, -5.72, -9.635], [-0.262, -11.83, -9.619], [-3.289, -11.825, -9.582], [-4.27, -5.67, -9.587], [-1.498, -7.562, -8.925], [-3.039, -1.428, -8.879], [-0.052, -1.391, -8.825], [-4.51, -7.507, -8.83], [-2.993, -5.507, -8.091], [-1.567, -11.631, -8.104], [-6.044, -5.536, -8.087], [-4.585, -11.666, -8.072], [-2.988, -7.357, -7.41], [-1.566, -1.226, -7.404], [-6.014, -7.354, -7.386], [-4.614, -1.227, -7.381], [-6.011, -9.279, -7.122], [-4.62, -3.153, -7.108], [-1.582, -3.147, -7.078], [-2.972, -9.27, -7.075], [-4.489, -10.292, -6.821], [-0.066, -4.168, -6.823], [-1.455, -10.286, -6.813], [-3.099, -4.16, -6.805], [-4.509, -7.026, -6.244], [-3.078, -0.911, -6.254], [-1.476, -7.044, -6.262], [-0.048, -0.896, -6.243], [-4.548, -10.746, -5.036], [-3.048, -4.627, -5.029], [-1.507, -10.751, -5.034], [-0.009, -4.623, -5.037], [-4.557, -7.505, -4.484], [-3.038, -1.377, -4.484], [-1.519, -7.505, -4.484], [0.0, -1.377, -4.484], [-4.557, -2.371, -4.196], [-3.038, -8.498, -4.196], [-1.519, -2.371, -4.196], [0.0, -8.498, -4.196], [-4.557, -4.28, -3.866], [-3.038, -10.408, -3.866], [-1.519, -4.28, -3.866], [0.0, -10.408, -3.866], [-4.557, -6.171, -3.178], [-3.038, -0.043, -3.178], [-1.519, -6.171, -3.178], [0.0, -0.043, -3.178], [-4.557, -10.242, -2.462], [-3.038, -4.115, -2.462], [-1.519, -10.242, -2.462], [0.0, -4.115, -2.462], [-4.557, -12.133, -1.775], [-3.038, -6.005, -1.775], [-1.519, -12.133, -1.775], [0.0, -6.005, -1.775], [-4.557, -1.787, -1.445], [-3.038, -7.915, -1.445], [-1.519, -1.787, -1.445], [0.0, -7.915, -1.445], [-4.557, -8.908, -1.156], [-3.038, -2.78, -1.156], [-1.519, -8.908, -1.156], [0.0, -2.78, -1.156], [-4.557, -5.652, -0.616], [-3.038, -11.78, -0.616], [-1.519, -5.652, -0.616], [0.0, -11.78, -0.616], [-4.557, -9.376, 0.616], [-3.038, -3.248, 0.616], [-1.519, -9.376, 0.616], [0.0, -3.248, 0.616], [-4.557, -6.119, 1.156], [-3.038, -12.247, 1.156], [-1.519, -6.119, 1.156], [0.0, -12.247, 1.156], [-4.557, -0.985, 1.445], [-3.038, -7.113, 1.445], [-1.519, -0.985, 1.445], [0.0, -7.113, 1.445], [-4.557, -2.894, 1.775], [-3.038, -9.022, 1.775], [-1.519, -2.894, 1.775], [0.0, -9.022, 1.775], [-4.557, -4.785, 2.462], [-3.038, -10.913, 2.462], [-1.519, -4.785, 2.462], [0.0, -10.913, 2.462], [-4.557, -8.857, 3.178], [-3.038, -2.729, 3.178], [-1.519, -8.857, 3.178], [0.0, -2.729, 3.178], [-4.557, -10.747, 3.866], [-3.038, -4.619, 3.866], [-1.519, -10.747, 3.866], [0.0, -4.619, 3.866], [-4.557, -0.401, 4.196], [-3.038, -6.529, 4.196], [-1.519, -0.401, 4.196], [0.0, -6.529, 4.196], [-4.557, -7.522, 4.484], [-3.038, -1.394, 4.484], [-1.519, -7.522, 4.484], [0.0, -1.394, 4.484], [-4.546, -4.266, 5.033], [-3.048, -10.41, 5.028], [-1.512, -4.26, 5.027], [-0.002, -10.408, 5.036], [-4.527, -8.029, 6.229], [-3.069, -1.852, 6.268], [-1.478, -8.016, 6.236], [-0.026, -1.866, 6.261], [-3.086, -10.893, 6.794], [-0.032, -10.868, 6.812], [-4.51, -4.728, 6.82], [-1.464, -4.71, 6.812], [-6.03, -5.738, 7.04], [-1.555, -11.878, 7.07], [-2.982, -5.722, 7.083], [-4.601, -11.866, 7.161], [-3.005, -7.634, 7.347], [-6.024, -7.641, 7.392], [-1.551, -1.541, 7.434], [-4.595, -1.559, 7.438], [-2.986, -9.519, 8.064], [-6.035, -9.513, 8.125], [-4.588, -3.411, 8.138], [-1.555, -3.384, 8.124], [-4.5, -7.456, 8.74], [-1.488, -7.501, 8.766], [-0.004, -1.361, 8.858], [-3.116, -1.349, 8.882], [-1.457, -9.444, 9.286], [-0.21, -3.274, 9.614], [-3.285, -3.265, 9.661], [-1.302, -11.291, 9.673], [-4.21, -9.121, 9.745], [-0.296, -5.221, 9.723], [-3.338, -5.203, 9.875], [-4.313, -11.048, 9.907], [-5.806, -12.161, 9.986], [-1.821, -6.182, 10.018], [-2.835, -12.196, 10.057], [-4.881, -6.235, 10.184], [-2.563, -9.068, 10.723], [-1.75, -2.989, 10.777], [-4.82, -3.038, 10.825], [-4.977, -8.023, 11.171], [-5.481, -0.302, 11.734], [-2.38, -0.543, 11.769], [-2.014, -6.732, 11.821], [-0.499, -10.046, 11.909], [-5.193, -5.493, 11.967], [-1.898, -8.746, 12.755], [-1.818, -2.543, 12.792], [-5.043, -3.537, 12.868], [-4.959, -9.368, 12.965], [-0.861, -11.722, 13.09], [-3.98, -6.669, 13.123], [-3.983, -0.551, 13.113], [-0.889, -5.554, 13.156], [-3.011, -10.645, 14.15], [-3.012, -4.484, 14.157], [-6.07, -1.604, 14.281], [-6.093, -7.613, 14.324], [-5.079, -11.688, 15.484], [-0.978, -9.697, 15.493], [-2.055, -0.48, 15.512], [-3.972, -2.518, 15.534], [-3.988, -8.632, 15.532], [-2.055, -6.598, 15.544], [-0.993, -3.598, 15.555], [-5.039, -5.54, 15.566], [-3.0, -4.558, 16.834], [-3.014, -10.69, 16.792], [-6.036, -1.506, 16.779], [-6.037, -7.639, 16.795], [-5.044, -3.563, 18.102], [-5.059, -9.699, 18.097], [-3.98, -6.634, 18.088], [-3.986, -0.497, 18.074], [-0.935, -5.585, 18.074], [-0.944, -11.7, 18.047], [-2.004, -2.49, 18.083], [-1.999, -8.625, 18.081], [-6.029, -7.634, 19.356], [-6.031, -1.49, 19.349], [-2.973, -4.556, 19.358], [-2.99, -10.688, 19.337], [-2.004, -6.634, 20.607], [-2.016, -0.496, 20.605], [-0.954, -9.689, 20.626], [-0.92, -3.551, 20.634], [-3.983, -8.629, 20.626], [-3.984, -2.496, 20.636], [-5.035, -5.566, 20.607], [-5.058, -11.678, 20.603], [-3.024, -10.696, 21.885], [-2.984, -4.57, 21.886], [-6.038, -7.632, 21.908], [-6.036, -1.48, 21.911]]}}, {"contact_face": "(101)", "contact_strains_percent": [2.5, -1.4], "area_angstrom2": 74.5, "formula": "Ga64O101Si24Ta48", "electron_barrier_eV": 0.29, "hole_barrier_eV": 3.9, "interface_energy_J_per_m2": 0.92, "k_mesh": [4, 2, 1], "largest_force_eV_per_angstrom": 0.077, "relaxation_settled": true, "thickest_mixed_layer_angstrom": 0.2, "contact_atoms": 72, "contact_atoms_over_3.6_angstrom_from_the_semiconductors": 49, "structure_from_the_learned_potential": {"lattice_angstrom": [[6.077, 0.0, 0.0], [3.038, 12.256, 0.0], [1.994, 2.864, 39.214]], "species": ["Ta", "Ta", "Ta", "Si", "Si", "Si", "Ta", "Ta", "Ta", "Ta", "Ta", "Ta", "Si", "Si", "O", "Ta", "Ta", "Ta", "Si", "O", "O", "O", "O", "O", "Ga", "Ga", "Ga", "O", "Ga", "O", "O", "O", "Ga", "Ga", "Ga", "Ga", "O", "O", "O", "O", "O", "O", "O", "O", "Ga", "Ga", "Ga", "Ga", "O", "O", "O", "O", "Ga", "Ga", "Ga", "Ga", "O", "O", "O", "O", "O", "O", "O", "O", "Ga", "Ga", "Ga", "Ga", "O", "O", "O", "O", "Ga", "Ga", "Ga", "Ga", "O", "O", "O", "O", "O", "O", "O", "O", "Ga", "Ga", "Ga", "Ga", "O", "O", "O", "O", "Ga", "Ga", "Ga", "Ga", "O", "O", "O", "O", "O", "O", "O", "O", "Ga", "Ga", "Ga", "Ga", "O", "O", "O", "O", "Ga", "Ga", "Ga", "Ga", "O", "O", "O", "O", "O", "O", "O", "O", "Ga", "Ga", "Ga", "Ga", "O", "O", "O", "O", "Ga", "Ga", "Ga", "Ga", "O", "O", "O", "O", "O", "O", "O", "O", "Ga", "Ga", "Ga", "Ga", "O", "O", "O", "O", "Ga", "Ga", "Ga", "Ga", "O", "O", "O", "O", "O", "O", "O", "O", "Ga", "Ga", "Ga", "Ga", "O", "O", "O", "Ga", "O", "Ga", "Ga", "Ga", "O", "O", "O", "O", "O", "O", "Ta", "Si", "Ta", "O", "Ta", "Si", "Ta", "Si", "Ta", "Ta", "Ta", "Ta", "Ta", "Si", "Si", "Si", "Ta", "Ta", "Ta", "Ta", "Ta", "Ta", "Si", "Si", "Si", "Ta", "Ta", "Ta", "Ta", "Ta", "Ta", "Si", "Si", "Si", "Ta", "Ta", "Ta", "Ta", "Ta", "Ta", "Si", "Si", "Si", "Ta", "Ta", "Ta", "Ta", "Ta", "Ta", "Si", "Si", "Si", "Ta", "Ta", "Ta"], "cartesian_positions_angstrom": [[3.359, 8.631, -15.052], [6.463, 4.56, -14.969], [3.432, 0.473, -14.881], [1.322, 2.094, -14.709], [7.378, 10.277, -14.685], [4.353, 6.169, -14.672], [6.388, 7.771, -14.432], [3.394, 3.699, -14.372], [3.341, 11.891, -14.289], [5.315, 2.246, -13.142], [5.354, 10.317, -13.104], [2.552, 6.116, -12.767], [4.307, 8.001, -12.704], [1.492, 3.677, -12.652], [7.036, 7.306, -12.507], [1.978, 1.008, -12.448], [8.013, 9.179, -12.45], [5.609, 5.606, -12.413], [7.496, 11.85, -12.359], [4.742, 3.774, -11.815], [4.575, 0.291, -10.785], [2.904, 6.054, -10.799], [1.563, 0.276, -10.706], [5.964, 6.041, -10.546], [6.096, 9.544, -10.404], [3.278, 9.618, -10.286], [1.515, 3.426, -10.199], [7.701, 8.47, -10.161], [4.556, 3.342, -10.008], [3.021, 2.365, -9.895], [6.1, 2.375, -9.808], [4.659, 8.456, -9.771], [7.566, 6.586, -9.508], [6.104, 0.484, -9.482], [3.066, 0.458, -9.43], [4.51, 6.603, -9.41], [6.136, 10.818, -8.933], [3.091, 10.856, -8.881], [1.513, 4.676, -8.817], [4.501, 4.695, -8.773], [3.005, 6.761, -8.153], [4.58, 0.632, -8.142], [1.546, 0.618, -8.106], [6.093, 6.744, -8.099], [7.602, 10.945, -7.457], [4.563, 10.966, -7.419], [6.076, 4.857, -7.386], [3.022, 4.832, -7.393], [7.599, 9.044, -7.228], [3.046, 2.917, -7.129], [6.071, 2.939, -7.106], [4.556, 9.072, -7.116], [6.078, 8.095, -6.8], [3.036, 8.092, -6.804], [1.517, 1.956, -6.785], [4.563, 1.941, -6.774], [6.092, 11.31, -6.298], [4.546, 5.23, -6.263], [3.028, 11.317, -6.291], [1.522, 5.214, -6.265], [3.033, 7.613, -5.05], [1.519, 1.468, -5.036], [6.081, 7.618, -5.044], [4.557, 1.458, -5.03], [6.076, 10.878, -4.484], [4.557, 4.751, -4.484], [3.038, 10.878, -4.484], [1.519, 4.751, -4.484], [3.038, 3.757, -4.196], [4.557, 9.885, -4.196], [6.076, 3.757, -4.196], [7.596, 9.885, -4.196], [3.038, 1.848, -3.866], [4.557, 7.976, -3.866], [6.076, 1.848, -3.866], [7.596, 7.976, -3.866], [6.076, 12.213, -3.178], [4.557, 6.085, -3.178], [3.038, 12.213, -3.178], [1.519, 6.085, -3.178], [3.038, 8.141, -2.462], [1.519, 2.013, -2.462], [6.076, 8.141, -2.462], [4.557, 2.013, -2.462], [3.038, 6.251, -1.775], [1.519, 0.123, -1.775], [6.076, 6.251, -1.775], [4.557, 0.123, -1.775], [3.038, 4.341, -1.445], [4.557, 10.469, -1.445], [6.076, 4.341, -1.445], [7.596, 10.469, -1.445], [3.038, 9.476, -1.156], [1.519, 3.348, -1.156], [6.076, 9.476, -1.156], [4.557, 3.348, -1.156], [3.038, 0.476, -0.616], [4.557, 6.604, -0.616], [6.076, 0.476, -0.616], [7.596, 6.604, -0.616], [3.038, 9.008, 0.616], [1.519, 2.88, 0.616], [6.076, 9.008, 0.616], [4.557, 2.88, 0.616], [3.038, 0.008, 1.156], [4.557, 6.136, 1.156], [6.076, 0.008, 1.156], [7.596, 6.136, 1.156], [3.038, 5.143, 1.445], [4.557, 11.271, 1.445], [6.076, 5.143, 1.445], [7.596, 11.271, 1.445], [3.038, 3.233, 1.775], [4.557, 9.361, 1.775], [6.076, 3.233, 1.775], [7.596, 9.361, 1.775], [3.038, 1.343, 2.462], [4.557, 7.471, 2.462], [6.076, 1.343, 2.462], [7.596, 7.471, 2.462], [3.038, 9.527, 3.178], [1.519, 3.399, 3.178], [6.076, 9.527, 3.178], [4.557, 3.399, 3.178], [3.038, 7.636, 3.866], [1.519, 1.509, 3.866], [6.076, 7.636, 3.866], [4.557, 1.509, 3.866], [3.038, 5.727, 4.196], [4.557, 11.855, 4.196], [6.076, 5.727, 4.196], [7.596, 11.855, 4.196], [3.038, 10.861, 4.484], [1.519, 4.734, 4.484], [6.076, 10.861, 4.484], [4.557, 4.734, 4.484], [3.038, 1.883, 5.043], [4.557, 8.019, 5.028], [6.078, 1.871, 5.052], [7.596, 8.001, 5.054], [3.039, 10.419, 6.276], [1.512, 4.258, 6.284], [6.086, 10.413, 6.266], [4.552, 4.256, 6.278], [4.556, 7.532, 6.771], [3.038, 1.416, 6.794], [6.083, 1.405, 6.81], [7.6, 7.517, 6.814], [3.047, 6.526, 7.11], [6.069, 6.538, 7.13], [1.528, 0.422, 7.148], [4.555, 0.44, 7.164], [7.605, 10.786, 7.394], [4.564, 10.761, 7.389], [3.024, 4.621, 7.418], [6.072, 4.626, 7.424], [4.571, 8.877, 8.078], [7.607, 8.892, 8.122], [6.048, 2.724, 8.163], [3.018, 2.72, 8.165], [6.119, 10.91, 8.808], [4.537, 4.764, 8.842], [3.045, 10.935, 8.867], [1.474, 4.766, 8.903], [6.134, 9.017, 9.417], [4.521, 2.877, 9.495], [3.067, 9.068, 9.496], [1.473, 2.903, 9.539], [2.968, 7.2, 9.748], [6.081, 7.158, 9.808], [1.472, 0.997, 9.878], [4.502, 6.253, 9.938], [4.534, 0.968, 9.958], [6.031, 12.248, 10.055], [3.02, 12.194, 10.255], [7.544, 6.084, 10.33], [4.665, 9.436, 10.6], [3.021, 3.122, 10.783], [5.995, 3.049, 10.831], [7.745, 9.427, 10.878], [4.284, 5.607, 11.658], [5.83, 11.643, 11.804], [5.079, 9.77, 12.481], [3.107, 3.254, 12.495], [5.694, 2.164, 12.56], [3.586, 7.986, 12.603], [2.492, 6.001, 12.725], [3.044, 11.707, 12.71], [8.145, 9.254, 12.831], [6.367, 7.4, 12.866], [5.316, 5.049, 13.28], [2.342, 0.745, 13.277], [1.318, 3.485, 14.432], [4.285, 7.598, 14.534], [7.339, 11.664, 14.564], [6.343, 9.205, 14.781], [0.275, 1.035, 14.835], [3.331, 5.087, 14.897], [4.238, 10.826, 15.048], [4.24, 2.605, 15.07], [7.313, 6.748, 15.234], [5.4, 5.095, 16.432], [2.343, 1.036, 16.432], [2.364, 9.196, 16.413], [3.334, 6.701, 16.793], [6.335, 2.628, 16.729], [6.312, 10.788, 16.757], [2.352, 4.218, 17.133], [5.377, 0.154, 17.114], [5.407, 8.327, 17.135], [4.267, 2.613, 18.359], [4.251, 10.791, 18.356], [7.319, 6.704, 18.366], [6.345, 4.225, 18.722], [3.292, 0.142, 18.71], [3.307, 8.316, 18.715], [1.214, 1.752, 19.054], [7.301, 9.922, 19.048], [4.275, 5.838, 19.069], [2.363, 4.214, 20.316], [5.376, 0.139, 20.299], [5.394, 8.304, 20.312], [6.37, 5.828, 20.654], [3.309, 1.745, 20.655], [3.312, 9.918, 20.64], [5.394, 3.358, 21.008], [5.372, 11.537, 20.998], [2.371, 7.437, 21.005], [1.225, 1.762, 22.257], [7.28, 9.906, 22.207], [4.288, 5.819, 22.243], [3.332, 3.343, 22.635], [3.28, 11.54, 22.567], [6.367, 7.433, 22.6], [4.249, 0.871, 22.966], [4.257, 9.055, 22.938], [7.318, 4.925, 22.94]]}, "structure_relaxed_in_r2scan": {"lattice_angstrom": [[6.077, 0.0, 0.0], [3.038, 12.256, 0.0], [1.956, 3.014, 39.326]], "species": ["Ta", "Ta", "Ta", "Si", "Si", "Si", "Ta", "Ta", "Ta", "Ta", "Ta", "Ta", "Si", "Si", "O", "Ta", "Ta", "Ta", "Si", "O", "O", "O", "O", "O", "Ga", "Ga", "Ga", "O", "Ga", "O", "O", "O", "Ga", "Ga", "Ga", "Ga", "O", "O", "O", "O", "O", "O", "O", "O", "Ga", "Ga", "Ga", "Ga", "O", "O", "O", "O", "Ga", "Ga", "Ga", "Ga", "O", "O", "O", "O", "O", "O", "O", "O", "Ga", "Ga", "Ga", "Ga", "O", "O", "O", "O", "Ga", "Ga", "Ga", "Ga", "O", "O", "O", "O", "O", "O", "O", "O", "Ga", "Ga", "Ga", "Ga", "O", "O", "O", "O", "Ga", "Ga", "Ga", "Ga", "O", "O", "O", "O", "O", "O", "O", "O", "Ga", "Ga", "Ga", "Ga", "O", "O", "O", "O", "Ga", "Ga", "Ga", "Ga", "O", "O", "O", "O", "O", "O", "O", "O", "Ga", "Ga", "Ga", "Ga", "O", "O", "O", "O", "Ga", "Ga", "Ga", "Ga", "O", "O", "O", "O", "O", "O", "O", "O", "Ga", "Ga", "Ga", "Ga", "O", "O", "O", "O", "Ga", "Ga", "Ga", "Ga", "O", "O", "O", "O", "O", "O", "O", "O", "Ga", "Ga", "Ga", "Ga", "O", "O", "O", "Ga", "O", "Ga", "Ga", "Ga", "O", "O", "O", "O", "O", "O", "Ta", "Si", "Ta", "O", "Ta", "Si", "Ta", "Si", "Ta", "Ta", "Ta", "Ta", "Ta", "Si", "Si", "Si", "Ta", "Ta", "Ta", "Ta", "Ta", "Ta", "Si", "Si", "Si", "Ta", "Ta", "Ta", "Ta", "Ta", "Ta", "Si", "Si", "Si", "Ta", "Ta", "Ta", "Ta", "Ta", "Ta", "Si", "Si", "Si", "Ta", "Ta", "Ta", "Ta", "Ta", "Ta", "Si", "Si", "Si", "Ta", "Ta", "Ta"], "cartesian_positions_angstrom": [[3.399, 8.653, -15.077], [6.434, 4.55, -14.989], [3.451, 0.504, -14.9], [1.339, 2.113, -14.758], [7.415, 10.304, -14.715], [4.361, 6.191, -14.666], [6.422, 7.772, -14.436], [3.426, 3.696, -14.464], [3.36, 11.944, -14.329], [5.362, 2.357, -13.114], [5.426, 10.35, -13.083], [2.64, 6.078, -12.657], [4.363, 8.014, -12.731], [1.573, 3.693, -12.67], [7.17, 7.304, -12.545], [1.971, 1.076, -12.476], [8.087, 9.182, -12.493], [5.727, 5.587, -12.41], [7.545, 11.871, -12.409], [4.774, 3.848, -11.733], [4.594, 0.301, -10.806], [2.952, 6.079, -10.691], [1.586, 0.238, -10.724], [5.98, 6.11, -10.535], [6.068, 9.51, -10.415], [3.205, 9.601, -10.25], [1.515, 3.445, -10.219], [7.654, 8.459, -10.08], [4.563, 3.333, -9.971], [3.021, 2.368, -9.878], [6.113, 2.375, -9.781], [4.615, 8.471, -9.72], [7.549, 6.608, -9.47], [6.122, 0.478, -9.524], [3.073, 0.452, -9.465], [4.488, 6.612, -9.434], [6.122, 10.822, -8.895], [3.078, 10.87, -8.84], [1.502, 4.682, -8.789], [4.516, 4.7, -8.74], [3.002, 6.76, -8.104], [4.577, 0.642, -8.143], [1.548, 0.627, -8.105], [6.082, 6.752, -8.062], [7.605, 10.972, -7.464], [4.574, 10.987, -7.437], [6.07, 4.866, -7.391], [3.018, 4.848, -7.395], [7.602, 9.07, -7.158], [3.042, 2.934, -7.086], [6.066, 2.95, -7.061], [4.555, 9.099, -7.052], [6.077, 8.113, -6.798], [3.041, 8.104, -6.798], [1.514, 1.958, -6.799], [4.558, 1.94, -6.785], [6.096, 11.331, -6.274], [4.544, 5.233, -6.242], [3.036, 11.338, -6.27], [1.517, 5.215, -6.246], [3.034, 7.627, -5.028], [1.519, 1.49, -5.024], [6.081, 7.634, -5.025], [4.556, 1.479, -5.018], [6.076, 10.878, -4.484], [4.557, 4.751, -4.484], [3.038, 10.878, -4.484], [1.519, 4.751, -4.484], [3.038, 3.757, -4.196], [4.557, 9.885, -4.196], [6.076, 3.757, -4.196], [7.596, 9.885, -4.196], [3.038, 1.848, -3.866], [4.557, 7.976, -3.866], [6.076, 1.848, -3.866], [7.596, 7.976, -3.866], [6.076, 12.213, -3.178], [4.557, 6.085, -3.178], [3.038, 12.213, -3.178], [1.519, 6.085, -3.178], [3.038, 8.141, -2.462], [1.519, 2.013, -2.462], [6.076, 8.141, -2.462], [4.557, 2.013, -2.462], [3.038, 6.251, -1.775], [1.519, 0.123, -1.775], [6.076, 6.251, -1.775], [4.557, 0.123, -1.775], [3.038, 4.341, -1.445], [4.557, 10.469, -1.445], [6.076, 4.341, -1.445], [7.596, 10.469, -1.445], [3.038, 9.476, -1.156], [1.519, 3.348, -1.156], [6.076, 9.476, -1.156], [4.557, 3.348, -1.156], [3.038, 0.476, -0.616], [4.557, 6.604, -0.616], [6.076, 0.476, -0.616], [7.596, 6.604, -0.616], [3.038, 9.008, 0.616], [1.519, 2.88, 0.616], [6.076, 9.008, 0.616], [4.557, 2.88, 0.616], [3.038, 0.008, 1.156], [4.557, 6.136, 1.156], [6.076, 0.008, 1.156], [7.596, 6.136, 1.156], [3.038, 5.143, 1.445], [4.557, 11.271, 1.445], [6.076, 5.143, 1.445], [7.596, 11.271, 1.445], [3.038, 3.233, 1.775], [4.557, 9.361, 1.775], [6.076, 3.233, 1.775], [7.596, 9.361, 1.775], [3.038, 1.343, 2.462], [4.557, 7.471, 2.462], [6.076, 1.343, 2.462], [7.596, 7.471, 2.462], [3.038, 9.527, 3.178], [1.519, 3.399, 3.178], [6.076, 9.527, 3.178], [4.557, 3.399, 3.178], [3.038, 7.636, 3.866], [1.519, 1.509, 3.866], [6.076, 7.636, 3.866], [4.557, 1.509, 3.866], [3.038, 5.727, 4.196], [4.557, 11.855, 4.196], [6.076, 5.727, 4.196], [7.596, 11.855, 4.196], [3.038, 10.861, 4.484], [1.519, 4.734, 4.484], [6.076, 10.861, 4.484], [4.557, 4.734, 4.484], [3.04, 1.859, 5.025], [4.557, 7.993, 5.015], [6.077, 1.848, 5.034], [7.596, 7.984, 5.032], [3.041, 10.401, 6.257], [1.51, 4.234, 6.255], [6.089, 10.396, 6.247], [4.55, 4.243, 6.259], [4.555, 7.496, 6.774], [3.04, 1.389, 6.792], [6.083, 1.375, 6.808], [7.596, 7.489, 6.804], [3.04, 6.492, 7.05], [6.072, 6.503, 7.072], [1.53, 0.388, 7.09], [4.556, 0.402, 7.111], [7.606, 10.75, 7.405], [4.57, 10.732, 7.401], [3.018, 4.591, 7.428], [6.072, 4.597, 7.429], [4.577, 8.851, 8.049], [7.604, 8.855, 8.091], [6.049, 2.695, 8.134], [3.027, 2.694, 8.135], [6.111, 10.882, 8.789], [4.542, 4.745, 8.825], [3.055, 10.908, 8.838], [1.481, 4.739, 8.837], [6.148, 8.978, 9.455], [4.524, 2.854, 9.492], [3.082, 9.016, 9.454], [1.463, 2.882, 9.538], [2.995, 7.153, 9.703], [6.061, 7.107, 9.789], [1.486, 0.967, 9.829], [4.501, 6.184, 10.013], [4.548, 0.943, 9.913], [6.05, 12.232, 10.049], [3.038, 12.162, 10.273], [7.562, 6.059, 10.3], [4.639, 9.36, 10.594], [3.013, 3.184, 10.721], [5.986, 3.051, 10.79], [7.697, 9.382, 10.754], [4.214, 5.513, 11.719], [5.849, 11.558, 11.758], [4.953, 9.796, 12.484], [3.009, 2.992, 12.427], [5.743, 2.123, 12.541], [3.416, 7.992, 12.65], [2.402, 6.037, 12.762], [2.987, 11.726, 12.715], [8.059, 9.333, 12.708], [6.315, 7.45, 12.95], [5.288, 5.094, 13.342], [2.295, 0.658, 13.239], [1.397, 3.542, 14.389], [4.228, 7.68, 14.558], [7.326, 11.707, 14.613], [6.338, 9.239, 14.803], [0.271, 1.108, 14.87], [3.299, 5.209, 14.938], [4.264, 10.88, 15.089], [4.244, 2.742, 15.026], [7.296, 6.81, 15.309], [5.396, 5.142, 16.477], [2.365, 1.096, 16.468], [2.352, 9.256, 16.466], [3.333, 6.781, 16.847], [6.34, 2.711, 16.732], [6.314, 10.858, 16.794], [2.327, 4.302, 17.173], [5.341, 0.25, 17.152], [5.371, 8.434, 17.18], [4.296, 2.705, 18.434], [4.261, 10.901, 18.398], [7.343, 6.803, 18.442], [6.347, 4.336, 18.759], [3.289, 0.248, 18.765], [3.303, 8.431, 18.774], [1.238, 1.884, 19.064], [7.317, 10.053, 19.074], [4.298, 5.963, 19.122], [2.345, 4.313, 20.39], [5.364, 0.256, 20.37], [5.362, 8.411, 20.401], [6.379, 5.958, 20.709], [3.303, 1.861, 20.721], [3.302, 10.047, 20.704], [5.37, 3.496, 21.037], [5.345, 11.668, 21.041], [2.353, 7.583, 21.072], [1.235, 1.893, 22.322], [7.304, 10.038, 22.306], [4.319, 5.959, 22.296], [3.332, 3.493, 22.708], [3.283, 11.684, 22.655], [6.363, 7.595, 22.669], [4.26, 1.045, 23.032], [4.25, 9.211, 23.009], [7.309, 5.085, 22.987]]}}], "notes_on_the_results": {"notes": ["in cell 1 the two interfaces together hold much more O than the semiconductor's formula gives, as the search could add and remove atoms; a real contact with less O to draw on could have another barrier", "at electron barriers under 0.31 eV the Fermi level is inside r²SCAN's own conduction band, whose electrons may hold the barrier up", "a negative interface energy may mean that the two crystals gain by reacting, or may come from where a free chemical potential was put in its range. The barrier is that of the arrangements found, and another search could give a different one", "the search could add or remove atoms at the chemical potentials given, as if from a reservoir, and the interface energy includes what that gained; had the two crystals been their only source, with pure elements left over, the same cells would give 1.85 J/m², or less if those elements reacted in turn", "the valence edge is the highest level on the k-mesh, without spin–orbit coupling, so the gap and the hole barrier may be a little over this method's converged values"]}, "run_times": ["structure search with the learned potential PET-MAD, 4 runs (224 to 237 atoms): 987 to 1,199 s each on 16 vCPUs (AMD EPYC).", "r²SCAN relaxation, 2 runs (237 atoms): 484 to 879 s each on 16 vCPUs (AMD EPYC, Intel Xeon).", "r²SCAN single point (237 atoms): 2,198 s on 16 vCPUs (Intel Xeon).", "r²SCAN single point (237 atoms): 278 s on 16 vCPUs (Intel Xeon)."]}